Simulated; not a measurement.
{"reaction": "GeMe → Ge + Me", "what": "Loss of Me from methylgermanium as a radical, in the gas", "ligands": {"Me": "methyl"}, "about": "Each species is calculated as one uncharged molecule in vacuum, in its lowest form found, whatever its form in a real solid, liquid or vapour. Molecules are chosen to fill series, and some have never been made.", "series": ["Loss of Me from MMe as a radical, in the gas", "Loss of X from GeX as a radical, in the gas", "Loss of Me from GeMeₙ as a radical, in the gas"], "method": {"program": "The DFT code, in Gaussian basis sets, with all electrons and scalar relativity (X2C).", "structures": "Shapes, conformers and spins were searched with the learned potential OrbMol-v2. The lowest few of each spin were then relaxed in PBE0-D3(BJ), which also gave the harmonic vibrations. That used x2c-TZVPPall on C and H, and the energies' basis on other atoms.", "energies": "Single points on those structures, each with a search for lower electronic states, in x2c-TZVPPall (quadruple zeta from K on) with added diffuse functions, and with no counterpoise correction. Open shells are unrestricted, and so is a singlet where that lowers it. Each species has the spin that is lowest in ωB97M-V, which is the main method. ωB97M(2) is a double hybrid.", "CCSD(T)": "On restricted Hartree–Fock orbitals, in x2c-TZVPPall, plus MP2's change on going to x2c-QZVPPall with added diffuse functions. Hf to Hg instead have cc-pwCVTZ-PP and cc-pwCVQZ-PP, with core potentials. The valence is correlated, with any shells just under it, and the rest is frozen. It isn't extrapolated to a complete basis.", "thermal_terms": "An ideal gas at 1 bar, of rigid rotors with PBE0-D3(BJ)'s unscaled harmonic vibrations. The entropy of modes under about 100 cm⁻¹ is damped by Grimme's formula. Only one conformer counts, so entropies and free energies of floppy molecules are rough. All the methods share these terms, and the spin–orbit shift.", "charges_and_bond_orders": "Intrinsic charges and spin populations come from the DFT code's own form of intrinsic atomic orbitals, and bond orders are Wiberg–Mayer indices in similar orbitals.", "spin_orbit_coupling": "Only degenerate radicals' first-order lowering is counted, from their PBE0 orbitals, or for a free atom from the DFT code's built-in PBE atom."}, "check_against_measurements": "On 36 measured main-group bond enthalpies (nearly all to H, halogens or alkyls, and none of them to Ga or In), ωB97M-V is off by a mean of 10 kJ/mol (3.1%), and passes the marks that were set beforehand. Its changes between like molecules are 18% off, and 40 of the 40 clear ones have the right sign. The other methods' mean errors are PBE0-D3(BJ) 4.7% on 39, r²SCAN-D4 5.4% on 39, ωB97M(2) 3.3%, CCSD(T) 3.3% on 38. Cases that the two ωB97M functionals were probably fitted to don't count for those.", "check_of_the_search": "Of 139 random reactions that were searched again, with 2.5 times the effort and other random starts, 0 of 263 species and 2 of 32 saddles came out over 4 kJ/mol lower. The largest fall in a barrier was 41 kJ/mol (13%). The reaction enthalpies moved by a mean of 0.1 kJ/mol (0.04%). That leaves out 1 whose repeat hadn't ended.", "products_less_reactants": {"enthalpy_at_298_K_kJ_per_mol": {"ωB97M-V": 251.9, "PBE0-D3(BJ)": 250.7, "r²SCAN-D4": 241.0, "ωB97M(2)": 253.2, "CCSD(T)": 245.6}, "agreement": "The 5 values agree on its sign. They span 12 kJ/mol, or 5% of ωB97M-V's.", "its_parts_kJ_per_mol": {"ωB97M-V electronic energy": 263.2, "spin–orbit shift": -6.8, "PBE0-D3(BJ) zero-point energy": -10.7, "heating to 298 K": 6.2}, "PBE0-D3(BJ)_entropy_at_298_K_J_per_mol_K": 107, "ωB97M-V_Gibbs_energy_at_1_bar_kJ_per_mol": {"298 K": 220, "500 K": 198, "700 K": 175}, "D3(BJ)_dispersion's_part_of_PBE0's_value_kJ_per_mol": 4.1}, "the_broken_bond_in_PBE0-D3(BJ)": {"ligand": "Me", "distances_Å": {"Ge–C": 1.985}, "bond_order": 1.01, "relaxed_force_constant_N_per_m": 211, "ligand's_intrinsic_charge_e": -0.25, "ligand's_Bader_charge_e": -0.43, "electronic_energy_to_part_the_unrelaxed_fragments_kJ_per_mol": 297, "their_relaxation_afterwards_kJ_per_mol": {"the rest": 0, "the ligand": -35}}, "ceilings_on_the_rate": {"method": "A rough ceiling, as no path was searched: the equilibrium constant, times the rate at which the two products would rejoin if every collision of hard spheres 5 Å across did so, and at most kT/h. A barrier to rejoining, a change of spin or the need to line up makes the real rate lower, perhaps by powers of ten. It's the forward rate alone, in the high-pressure limit, so a small molecule at a reactor's pressure can be far slower, and a surface far faster. The rates aren't checked against measurements, and an error of 10 kJ/mol changes one 8-fold at 300 °C. The methods share their entropies, whose error can be tenfold too, and isn't in the spread.", "200 °C": {"log10_of_the_rate_per_s": {"ωB97M-V": -12.1, "PBE0-D3(BJ)": -12.0, "r²SCAN-D4": -10.9, "ωB97M(2)": -12.3, "CCSD(T)": -11.4}, "spread_across_methods_in_powers_of_ten": 1.3, "in_ωB97M-V": {"set_by": "the products' parting", "ΔH_kJ_per_mol": 254, "log10_of_the_prefactor_of_exp(−ΔH/RT)_per_s": 16.0}}, "300 °C": {"log10_of_the_rate_per_s": {"ωB97M-V": -7.3, "PBE0-D3(BJ)": -7.2, "r²SCAN-D4": -6.3, "ωB97M(2)": -7.4, "CCSD(T)": -6.7}, "spread_across_methods_in_powers_of_ten": 1.1, "in_ωB97M-V": {"set_by": "the products' parting", "ΔH_kJ_per_mol": 255, "log10_of_the_prefactor_of_exp(−ΔH/RT)_per_s": 16.0}}, "400 °C": {"log10_of_the_rate_per_s": {"ωB97M-V": -3.8, "PBE0-D3(BJ)": -3.7, "r²SCAN-D4": -3.0, "ωB97M(2)": -3.9, "CCSD(T)": -3.3}, "spread_across_methods_in_powers_of_ten": 0.9, "in_ωB97M-V": {"set_by": "the products' parting", "ΔH_kJ_per_mol": 256, "log10_of_the_prefactor_of_exp(−ΔH/RT)_per_s": 16.0}}}, "species": [{"species": "GeMe", "name": "methylgermanium", "formula": "CH3Ge", "spin": "doublet", "⟨S²⟩_in_ωB97M-V": 0.753, "spins_tried": ["doublet", "quartet"], "starts_relaxed": {"by the learned potential": 34, "by DFT, until clearly higher": 6}, "in_PBE0-D3(BJ)": {"bonds_to_the_centre": [{"ligand": "Me", "count": 1, "distances_Å": {"Ge–C": 1.985}, "bond_order": 1.01, "relaxed_force_constant_N_per_m": 211, "ligand's_intrinsic_charge_e": -0.25}], "centre's_charge_e": {"intrinsic": 0.25, "Bader": 0.43}, "centre's_intrinsic_spin_population": 0.99, "dipole_moment_D": 0.81, "highest_filled_level_eV": -4.76, "orbital_gap_eV": 2.12, "zero_point_energy_kJ_per_mol": 88.9, "entropy_at_298_K_J_per_mol_K": 256, "strongest_harmonic_infrared_bands_[cm⁻¹,km/mol]": [[511, 18], [589, 35], [1212, 11], [1435, 16], [3093, 13]], "atoms_Å": "Ge 0.000 0.000 0.000; C 1.810 -0.308 0.755; H 2.231 -1.125 0.152; H 1.796 -0.645 1.793; H 2.477 0.550 0.649"}}, {"species": "Ge", "name": "germanium atom", "formula": "Ge", "spin": "triplet", "⟨S²⟩_in_ωB97M-V": 2.003, "spins_tried": ["singlet", "triplet"], "electronic_energies_of_other_low_spins_over_this_one_kJ_per_mol": {"broken-symmetry singlet (a mixture of spins, with ⟨S²⟩ = 1.01 in ωB97M-V)": {"ωB97M-V": 26.8, "PBE0-D3(BJ)": 28.4, "r²SCAN-D4": 23.5, "ωB97M(2)": 31.8}}, "in_PBE0-D3(BJ)": {"centre's_intrinsic_spin_population": 2.0, "dipole_moment_D": 0.0, "highest_filled_level_eV": -5.38, "orbital_gap_eV": 2.08, "zero_point_energy_kJ_per_mol": 0.0, "entropy_at_298_K_J_per_mol_K": 168, "atoms_Å": "Ge 0.000 0.000 0.000"}}, {"species": "Me", "name": "methyl radical", "formula": "CH3", "smiles": "[CH3]", "spin": "doublet", "⟨S²⟩_in_ωB97M-V": 0.753}], "run_times": ["search over shapes, conformers and spins, with the learned potential OrbMol-v2, 2 runs (4 to 5 atoms): 14 to 18 s each on 4 vCPUs (AMD EPYC).", "PBE0-D3(BJ) relaxations and vibrations, in the DFT code, 3 runs (1 to 5 atoms): 14 to 111 s each on 4 vCPUs (AMD EPYC, Intel Xeon).", "single points in four functionals, with PBE0's charges and bond orders, in the DFT code, 4 runs (1 to 5 atoms): 8 to 52 s each on 4 vCPUs (AMD EPYC).", "CCSD(T) in a triple-zeta basis, and MP2 in a quadruple-zeta one, in the DFT code, 3 runs (1 to 5 atoms): 4 to 36 s each on 4 vCPUs (AMD EPYC).", "PBE0-D3(BJ) single points of the two unrelaxed fragments, in the DFT code (1 atoms): 5 s on 4 vCPUs (AMD EPYC)."]}